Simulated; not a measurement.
{"formula": "ZrV5P3", "space_group": "P2_1/m", "property": "magnetic moments under pressure", "method": {"name": "r²SCAN, from cells of slightly less and more volume with the shape and atoms relaxed, at 0 K", "program": "dft", "known_error": "In our tests of r²SCAN on three strongly magnetic metals, the net moment's fall with pressure was within 12% of the measured one in two of them, but three times too small in YFe₂, and in 29 crystals whose d ln m/d ln V was 1 or more, another meta-GGA found no magnetic order in half, and typically differed by a factor of two in the rest."}, "caution": "Some of these results are doubtful; see the notes after them.", "structure": {"cell": {"a": 7.471, "b": 3.337, "c": 9.998, "beta": 101.01}, "sites": [["Zr", "2e", 0.188, 0.25, 0.2763], ["V", "2e", 0.0803, 0.25, 0.5895], ["V", "2e", 0.376, 0.25, 0.0006], ["V", "2e", 0.4651, 0.25, 0.5865], ["V", "2e", 0.6952, 0.25, 0.2338], ["V", "2e", 0.8716, 0.25, 0.9902], ["P", "2e", 0.0906, 0.25, 0.8328], ["P", "2e", 0.5708, 0.25, 0.8249], ["P", "2e", 0.7506, 0.25, 0.4992]], "relaxed_in": "r²SCAN", "starting_structure": "a guess, made by putting other elements into another crystal's structure, and relaxing or resizing it with learned potentials"}, "values": {"log_moment_slope_with_log_volume": 12.5, "hydrostatic_bulk_modulus_GPa": 175}, "ground_state": {"method": "r²SCAN", "program": "dft", "energy_above_hull_meV_per_atom": 2, "magnetic_order": "antiferromagnetic"}, "notes_on_the_results": {"notes": ["With 2% less and more volume (steps of 0.02 in ln V), and the shape and atoms relaxed, in the same magnetic order, the pressure changes by +3.69 and −3.32 GPa, which is a bulk modulus of 175 GPa. Each 1% of volume changes a by 0.34%, b by 0.39% and c by 0.29%, and the angles too.", "The integral of the spin density's size, which is 0.32 μB per atom, changes by −26.15% when squeezed and by +23.98% when stretched, so d ln m/d ln V is 12.53.", "Its elastic constants didn't settle whether the structure is mechanically stable, and these results are for it with its symmetry kept.", "The remaining notes are on the crystal's structure and ground state.", "DFT often gives a metal weak moments that the real one lacks, so this one's may not be real."]}, "run_times": {"this_property": ["r²SCAN relaxation in a fixed cell, 11 runs (18 atoms, 378 k-points, spin-polarised): from 3.7 min (3 steps) to 9.3 min (5 steps) on 16 vCPUs (Intel Xeon), summing to 63 min."]}}